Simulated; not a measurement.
{"formula": "BiSeI", "space_group": "Pnma", "property": "relaxed structure and ground state", "method": {"name": "OFR2", "program": "VASP 6.6.1", "in_general": "The crystal is relaxed with density functional theory in VASP, a plane-wave PAW code, using OFR2, a meta-GGA functional that takes the density's Laplacian in place of the orbitals' kinetic energy, with spin. DFT starts from a learned potential's guess (PET-MAD or PET-OMat) where that lies near the starting structure, and from the starting structure too where the guess goes far. A few collinear magnetic orders are tried wherever a moment survives, and the relaxation keeps the starting symmetry unless such an order lowers it. All this is at 0 K, for perfectly ordered crystals, without zero-point energy, spin–orbit coupling, a Hubbard U or long-range dispersion forces. VASP gives the energies, forces and stresses, and our own optimiser moves the atoms and the cell, with the stress corrected for the finite cutoff. In our tests 14 of 17 magnets with up to four atoms gave a result, for 4 to 38 core-hours each, and most larger ones hadn't after three hours on 16 CPUs. Its stress missed its energy's slope by enough to move the volumes of elemental H, Mn and Fe by 4 to 5%, and its forces on Zr were noisy by up to 0.08 eV/Å. Two elements that it doesn't take here converged in it to energies that seem too low by over 0.1 eV per atom, and a compound could do the same.", "caveats": ["Spin–orbit coupling, which is left out, may narrow or close this gap. In our tests on 266 insulators with bismuth, pooled over methods from PBE and r²SCAN to hybrids and G₀W₀, it took 0.45 eV off the gap in the median, and up to 1.7.", "In our tests this functional took one or more elements, which it isn't run on, to energies that seem too low by over 0.1 eV per atom. A compound could do the same."]}, "values": {"volume_Å3_per_atom": 32.68, "density_g_per_cm3": 7.03, "formation_energy_eV_per_atom": -0.451, "band_gap_eV": 1.64, "least_direct_gap_eV": 1.66, "magnetic_order": "none"}, "structure": {"cell": {"a": 8.71, "b": 4.197, "c": 10.728}, "sites": [["Bi", "4c", 0.1246, 0.25, 0.1287], ["Se", "4c", 0.3287, 0.25, 0.4529], ["I", "4c", 0.0193, 0.25, 0.6768]], "relaxed_in": "OFR2", "starting_structure": "a measured one from the Crystallography Open Database", "before_relaxation": {"space_group": "Pnma", "cell": {"a": 8.697, "b": 4.221, "c": 10.574}, "sites": [["Bi", "4c", 0.1285, 0.25, 0.1275], ["Se", "4c", 0.3306, 0.25, 0.4485], ["I", "4c", 0.0149, 0.25, 0.6718]]}}, "measured": ["Measured at an unlisted temperature: a = 8.697 Å, b = 4.221 Å and c = 10.574 Å (Braun and DiSalvo, Acta Crystallographica C, 2000; COD 2010577). The relaxed volume is 1.0% larger. In the measured cell, the relaxed fractional coordinates put every atom within 0.07 Å of its measured place."], "notes_on_the_results": {"notes": ["Relaxed BiSeI: space group Pnma, 12 atoms in the primitive cell, 32.68 Å³ per atom, 7.03 g/cm³", "Neighbours: Bi has 3 Se (1 at 2.72 and 2 at 2.85 Å) and 4 I (2 at 3.21 and 2 at 3.78 Å). Se has 3 Bi (1 at 2.72 and 2 at 2.85 Å). I has 4 Bi (2 at 3.21 and 2 at 3.78 Å, the nearest two 82° apart).", "The strongest bonds, judged by their lengths, form chains, and the shortest contact between those is Se–I at 3.61 Å.", "Formation energy: −0.451 eV per atom, from rhombohedral Bi (space group R-3m), trigonal Se (space group P3_121) and solid I₂ (space group Cmce).", "Magnetism: no moments survive from a start with parallel spins.", "Band gap (OFR2): 1.64 eV, indirect, from a point near k = (0.07, 0, 0.42) to a point near k = (0.3, 0, 0.38). At their nearest, the two edges' k-points lie 0.17 Å⁻¹ apart. The least direct gap is 1.66 eV, at a point near k = (0.28, 0, 0.35). Spin–orbit coupling, which is left out, may narrow or close this gap. In our tests on 266 insulators with bismuth, pooled over methods from PBE and r²SCAN to hybrids and G₀W₀, it took 0.45 eV off the gap in the median, and up to 1.7. Here k is in the reciprocal axes of the conventional cell."]}, "run_times": {"this_calculation": ["VASP, OFR2 single point (12 atoms, 12 k-points, spin-polarised, light settings): 6.5 min on 4 vCPUs (AMD EPYC).", "The learned potential PET-OMat, finite-difference Hessian to precondition DFT's relaxation, 2 runs (12 atoms): 8 to 12 s each on 4 vCPUs (AMD EPYC).", "VASP, OFR2 relaxation, 2 runs (12 atoms): 5.4 min (60 k-points, 3 steps) and 13 min (12 k-points, 5 steps) on 16 vCPUs (AMD EPYC).", "VASP, OFR2 single point with band energies (12 atoms, 36 k-points, bands at 143 k-points): 6.8 min on 16 vCPUs (AMD EPYC).", "Together these used 7.2 vCPU-hours."]}}